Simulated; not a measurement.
{"formula": "Ba2CuIrO6", "space_group": "I4/m", "property": "band gap", "method": {"name": "HSE06, without phonons or spin–orbit coupling", "program": "dft", "known_error": "In our tests on 44 magnetic insulators of 3d metals, HSE06 missed the measured gap, mostly an edge of absorption, by 0.7 eV on average, and was usually too wide."}, "notes": ["Whether the gap is direct is judged in the zone of the magnetic cell, which is twice as large as the crystal's primitive cell and folds its bands.", "Spin–orbit coupling, which is left out, may change this gap.", "The remaining notes are on the crystal's structure and ground state.", "The magnetic orders were compared without spin–orbit coupling, which is strong on Ir, and can change which is lowest.", "r²SCAN can choose the wrong magnetic order, or give one to a crystal that really has none."], "caution": "Some of these results are doubtful; see the notes after them.", "structure": {"cell": {"a": 5.53, "c": 8.709}, "sites": [["Ba", "4d", 0, 0.5, 0.25], ["Cu", "2a", 0, 0, 0], ["Ir", "2b", 0, 0, 0.5], ["O", "4e", 0, 0, 0.2785], ["O", "8h", 0.2308, 0.2727, 0]], "relaxed_in": "r²SCAN", "starting_structure": "a calculated one, made by putting other elements into a structure from the Materials Project or the Crystallography Open Database and relaxing it with the learned potential PET-OMat"}, "values": {"band_gap_eV": 1.84, "gap_type": "indirect", "least_direct_gap_eV": 1.88, "band_gap_with_spin_orbit_eV": null}, "ground_state": {"method": "r²SCAN", "program": "dft", "energy_above_hull_meV_per_atom": 14, "band_gap_eV": 0.54, "band_gap_with_spin_orbit_eV": 0.47, "magnetic_order": "antiferromagnetic"}, "notes_on_the_results": {"notes": ["HSE06 can hold up moments and open a false gap in a compound of a 4d or 5d metal that is really a metal, as many ruthenates and molybdates are.", "HSE06 with spin–orbit coupling isn't set up here for magnets. The change that the coupling makes in r²SCAN would leave a gap of 1.77 eV, but what it does to this partly filled shell there needn't hold in HSE06.", "The remaining notes are on the crystal's structure and ground state.", "In its magnetic order, a distortion shifts atoms by up to 0.03 Å, which is averaged out in the structure that is given."]}, "run_times": {"this_property": ["HSE06 single point with band energies (20 atoms, 32 k-points, bands at 7 k-points, spin-polarised): 1.9 min on 16 vCPUs (AMD EPYC)."]}}